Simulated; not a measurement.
{"formula": "C9H18N2O3S", "space_group": "P-1", "property": "spin–orbit splittings at the band edges", "method": {"name": "r²SCAN with spin–orbit coupling", "program": "dft", "known_error": "In our tests on 11 semiconductors with no atom heavier than tellurium, r²SCAN's split-off energies were typically 5% under the measured ones (in Carrier and Wei, arXiv:cond-mat/0403409), while its gaps are usually too narrow, and its spin splittings have had only one test against measurement (Sakano et al., arXiv:1205.3005)."}, "notes": ["The bands, and so the gap, were made self-consistent with spin–orbit coupling, with no atom moved.", "The crystal has an inversion, which with time reversal keeps every level twofold, so no band's spins are split.", "Coordinates of k are in the reciprocal axes of the conventional cell.", "The remaining notes are on the crystal's structure and ground state.", "In a crystal of molecules, the gap in r²SCAN+rVV10 was typically 35 to 45% narrower than by G₀W₀ in our tests."], "caution": "The crystal's structure or ground state is in some doubt; see the notes after the results.", "structure": {"cell": {"a": 8.131, "b": 8.265, "c": 9.445, "alpha": 104.06, "beta": 97.82, "gamma": 110.44}, "sites": [["C", "2i", 0.0176, 0.1366, 0.1969], ["C", "2i", 0.0776, 0.2214, 0.3676], ["C", "2i", 0.142, 0.6062, 0.8507], ["C", "2i", 0.1833, 0.9238, 0.8682], ["C", "2i", 0.2804, 0.2807, 0.424], ["C", "2i", 0.1836, 0.3219, 0.838], ["C", "2i", 0.2821, 0.7584, 0.4303], ["C", "2i", 0.4084, 0.7803, 0.8307], ["C", "2i", 0.4106, 0.6147, 0.8257], ["H", "2i", -0.0411, 0.6615, 0.5984], ["H", "2i", -0.0029, 0.8774, 0.5807], ["H", "2i", 0.05, 0.017, 0.1657], ["H", "2i", 0.0036, 0.5575, 0.8618], ["H", "2i", 0.0969, 0.2317, 0.1445], ["H", "2i", 0.0424, 0.2742, 0.8433], ["H", "2i", 0.1349, 0.696, 0.4059], ["H", "2i", 0.2189, 0.9911, 0.9894], ["H", "2i", 0.3248, 0.3356, 0.5463], ["H", "2i", 0.2657, 0.0156, 0.8156], ["H", "2i", 0.3189, 0.1656, 0.3894], ["H", "2i", 0.267, 0.3177, 0.9363], ["H", "2i", 0.2007, 0.2391, 0.7368], ["H", "2i", 0.3321, 0.8997, 0.501], ["H", "2i", 0.354, 0.3853, 0.3774], ["H", "2i", 0.3399, 0.6827, 0.4861], ["H", "2i", 0.4861, 0.4386, 0.1852], ["H", "2i", 0.5092, 0.902, 0.8223], ["O", "2i", 0.2598, 0.8467, 0.1846], ["O", "2i", 0.2761, 0.5542, 0.1721], ["O", "2i", 0.4563, 0.1643, 0.7052], ["N", "2i", 0.2396, 0.771, 0.8456], ["N", "2i", 0.2427, 0.5089, 0.8369], ["S", "2i", 0.3464, 0.7489, 0.2571]], "relaxed_in": "r²SCAN+rVV10", "starting_structure": "a measured one from the Crystallography Open Database"}, "values": {"r²SCAN_gap_without_the_coupling_eV": 4.61, "r²SCAN_gap_with_the_coupling_eV": 4.61, "valence_top_at": "zone-boundary point k = (0, 0.5, −0.5)", "conduction_bottom_at": "Γ", "valence_spin_splitting_meV": 0, "valence_spin_splitting_coefficient_α_eV_Å": 0, "conduction_spin_splitting_meV": 0, "conduction_spin_splitting_coefficient_α_eV_Å": 0}, "ground_state": {"method": "r²SCAN+rVV10", "program": "dft", "energy_above_hull_meV_per_atom": 144, "magnetic_order": "none"}, "notes_on_the_results": {"notes": ["Without the coupling, neither edge is a threefold level that lies clear of the other bands, so no split-off energy is given.", "The remaining notes are on the crystal's structure and ground state.", "The crystal's relaxation moved far from the starting structure.", "Its volume ends 7% smaller and its cell's c ends 8% shorter than in the measured structure from which it began. The calculation leaves out thermal and zero-point expansion."]}, "run_times": {"this_property": ["r²SCAN single point, 2 runs (66 atoms): 10 s (3×3×3 k-mesh) and 24 s (80 k-points) on 16 vCPUs (AMD EPYC).", "r²SCAN single point with band energies, 2 runs (66 atoms, 3×3×3 k-mesh): 14 s (bands at 29 k-points) and 29 s (bands at 96 k-points) on 16 vCPUs (AMD EPYC).", "r²SCAN+SOC single point with band energies (66 atoms, 3×3×3 k-mesh, with a search for the band edges over many further k-points): 25 s on 16 vCPUs (AMD EPYC).", "Together these used 27 vCPU-minutes."]}}